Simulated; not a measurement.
{"formula": "Fe3Al", "space_group": "Fm-3m", "property": "relaxed structure and ground state", "method": {"name": "r²SCAN0", "program": "dft", "in_general": "The crystal is relaxed with density functional theory in a plane-wave PAW code, using r²SCAN0, a hybrid of r²SCAN with a quarter of exact exchange, with spin. DFT starts from a learned potential's guess (PET-MAD or PET-OMat) where that lies near the starting structure, and from the starting structure too where the guess goes far. A few collinear magnetic orders are tried wherever a moment survives, and the relaxation keeps the starting symmetry unless such an order lowers it. All this is at 0 K, for perfectly ordered crystals, without zero-point energy, spin–orbit coupling, a Hubbard U or long-range dispersion forces. Here r²SCAN relaxes each crystal first and searches its magnetic orders. r²SCAN0 then relaxes it again on a coarser k-mesh, and its energy is corrected to the usual mesh by the change that r²SCAN shows between the two. In HSE06, where we tested it, that leaves an error of about 2 meV per atom in an insulator, and up to 20 in a metal. Where both functionals give a crystal no moments and a gap of over 0.15 eV, and r²SCAN shows that the coarser mesh displaces its structure, that is corrected in the same way.", "caveats": ["In a magnetic alloy or element, r²SCAN0 has several states of the d orbitals, and one of lower symmetry may lie below this one. In our tests in HSE06 one did in four of eight such metals, by 0.04 to 0.21 eV per atom. Opposed spins can themselves lower the symmetry and reach such a state, so the difference between the two orders may be off by as much."]}, "notes": ["In a magnetic alloy or element, r²SCAN0 has several states of the d orbitals, and one of lower symmetry may lie below this one. In our tests in HSE06 one did in four of eight such metals, by 0.04 to 0.21 eV per atom. Opposed spins can themselves lower the symmetry and reach such a state, so the difference between the two orders may be off by as much.", "r²SCAN0 began from r²SCAN's result, and ran on a coarser k-mesh. Its energy is corrected to the usual mesh by the change that r²SCAN shows between the two, which in a metal leaves it uncertain by 5 to 20 meV per atom."], "values": {"volume_Å3_per_atom": 12.81, "density_g_per_cm3": 6.3, "formation_energy_eV_per_atom": -0.128, "band_gap_eV": 0.0, "magnetic_order": "ferromagnetic", "net_spin_moment_μB_per_formula_unit": 8.91, "largest_atomic_spin_moment_μB": 3.32}, "structure": {"cell": {"a": 5.896}, "sites": [["Fe", "4a", 0, 0, 0], ["Fe", "8c", 0.25, 0.25, 0.25], ["Al", "4b", 0.5, 0.5, 0.5]], "relaxed_in": "r²SCAN0", "starting_structure": "a calculated one from the Materials Project", "before_relaxation": {"space_group": "Fm-3m", "cell": {"a": 5.774}, "sites": [["Fe", "4a", 0, 0, 0], ["Fe", "8c", 0.25, 0.25, 0.25], ["Al", "4b", 0.5, 0.5, 0.5]]}}, "notes_on_the_results": {"notes": ["Relaxed Fe₃Al: space group Fm-3m, 4 atoms in the primitive cell, 12.81 Å³ per atom, 6.30 g/cm³", "Neighbours: Fe1 has 8 Fe at 2.55 Å and 6 Al at 2.95 Å. Fe2 has 10 Fe (4 at 2.55 and 6 at 2.95 Å) and 4 Al at 2.55 Å. Al has 14 Fe (8 at 2.55 and 6 at 2.95 Å).", "Formation energy: −0.128 eV per atom, from ferromagnetic bcc Fe (space group Im-3m) and fcc Al (space group Fm-3m).", "Magnetism: ferromagnetic, with a net moment of 8.91 μB per formula unit (μ₀M = 2.027 T). The moments within atomic spheres, whose radii are about 0.4 of each atom's shortest bond and so grow with it, are Fe1 3.03, Fe2 3.32, Al −0.13 μB. r²SCAN searched the magnetic orders from nine collinear starts, and its best with opposed spins was then relaxed in r²SCAN0 too. In r²SCAN0 that lies 70 meV per Fe above parallel spins, give or take 27 on these k-meshes. In r²SCAN itself, the best order with opposed spins lies 121 meV per Fe above parallel spins.", "r²SCAN had relaxed the crystal to 12.10 Å³ per atom.", "Band gap (r²SCAN0): none, so it is a metal."]}, "run_times": {"this_calculation": ["r²SCAN single point, 14 runs: from 3 s (4 atoms, 6×6×6 k-mesh, spin-polarised) to 17 s (8 atoms, 864 k-points, spin-polarised) on 4 vCPUs, summing to 94 s.", "r²SCAN single point, 2 runs (16 atoms, spin-polarised): 6 s (216 k-points, light settings) and 26 s (480 k-points) on 16 vCPUs.", "r²SCAN relaxation, 3 runs (spin-polarised): from 6 s (4 atoms, 9×9×9 k-mesh, 6 steps) to 48 s (8 atoms, 500 k-points, 7 steps) on 4 vCPUs, summing to 67 s.", "r²SCAN relaxation, 3 runs (spin-polarised): from 10 s (8 atoms, 392 k-points, 7 steps) to 67 s (16 atoms, 210 k-points, 11 steps) on 16 vCPUs, summing to 1.7 min.", "r²SCAN0 single point, 4 runs (spin-polarised): from 1.9 min (4 atoms, 8×8×8 k-mesh) to 26 min (8 atoms, 256 k-points) on 16 vCPUs, summing to 37 min.", "r²SCAN0 relaxation, 3 runs (spin-polarised): from 2.3 min (8 atoms, 108 k-points, 3 steps) to 26 min (8 atoms, 256 k-points, 8 steps) on 16 vCPUs, summing to 34 min.", "r²SCAN single point (8 atoms, 108 k-points, spin-polarised): 13 s on 4 vCPUs (AMD EPYC).", "Together these used 20 vCPU-hours."]}}